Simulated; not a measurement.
{"formula": "Li2Cu2O(SO4)2", "space_group": "P4_2", "property": "magnetic ground state among collinear orders", "method": {"name": "r²SCAN", "program": "dft", "known_error": "On insulators without a U in our tests, it told rightly whether a magnet has a net moment or is an antiferromagnet in 124 of 135, missed measured ordered moments by 0.4 μB on average, and gave an order to 9 of 22 that really have none. Its competing phases and elements may have used one too. Put on one zero, their energies agreed within 0.13 meV per atom in nine of ten, but about one magnetic run in fifty ended in another state."}, "notes": ["The moments are spins alone, and a site's is that within a sphere whose radius is about 0.4 of its atom's shortest bond.", "A label such as O4 counts that element's sites, in the structure's order."], "caution": "Some of these results are doubtful; see the notes after them.", "structure": {"cell": {"a": 8.313, "c": 5.072}, "sites": [["Li", "2a", 0, 0, 0], ["Li", "2c", 0, 0.5, 0.2257], ["Cu", "4d", 0.338, 0.4348, 0.2338], ["S", "4d", 0.18, 0.2741, 0.7377], ["O", "2b", 0.5, 0.5, 0.4856], ["O", "4d", 0.0398, 0.1658, 0.7507], ["O", "4d", 0.1698, 0.3657, 0.4855], ["O", "4d", 0.17, 0.3905, 0.9613], ["O", "4d", 0.1846, 0.669, 0.2521]], "relaxed_in": "r²SCAN", "starting_structure": "a calculated one from the Materials Cloud three-dimensional crystals database, as copied in the data set Massive Atomic Diversity"}, "values": {"magnetic_order": "antiferromagnetic", "kind_of_order_is_decided_in_this_method": true, "net_moment_μB_per_formula_unit": 0.0, "site_moments_μB": {"Cu": [0.64, -0.64], "O4": [0.03, -0.03]}, "list_of_orders": [{"order": "the ground state's order (spins opposed in all of the Cu–Cu pairs at 2.89 Å, half at 3.26 Å and all at 5.71 Å)", "energy_meV_per_magnetic_atom": -24}, {"order": "spins opposed in all of the Cu–Cu pairs at 2.89 Å, half at 3.26 Å and none at 5.71 Å", "energy_meV_per_magnetic_atom": -24}, {"order": "spins opposed in none of the Cu–Cu pairs at 2.89 Å, half at 3.26 Å and all at 5.71 Å", "energy_meV_per_magnetic_atom": -23}, {"order": "spins opposed in none of the Cu–Cu pairs at 2.89 Å, half at 3.26 Å and none at 5.71 Å", "energy_meV_per_magnetic_atom": -23}, {"order": "parallel spins", "energy_meV_per_magnetic_atom": 0}]}, "ground_state": {"method": "r²SCAN", "program": "dft", "energy_above_hull_meV_per_atom": 3}, "notes_on_the_results": {"notes": ["By their coarse meshes of k-points, the list's energies can be several meV off.", "The crystal's relaxation began in space group P4_2/m with 30 atoms in the primitive cell, and didn't keep that symmetry.", "Spins are opposed in all of the Cu–Cu pairs at 2.90 Å and in half at 3.26 Å.", "This is the lowest state found from 12 collinear starts. The list's distances and energies, per Cu, are from rougher runs with fewer k-points, on the structure relaxed from parallel spins. With the two compared states relaxed and with the full k-points, this state lies 26 meV per Cu below parallel spins. The list leaves out further states, from −20 up.", "By our own fit to the orders' energies, the couplings compete. So a non-collinear order, which this search leaves out, is likely to be lower on the undistorted crystal, although this order's distortion can make up for that.", "Without a U, the gap in r²SCAN of a compound with moments on an open d shell can be several times too narrow."]}}